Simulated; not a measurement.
{"formula": "BaSc2Pt9", "space_group": "R-3m", "property": "relaxed structure and formation energy", "method": {"name": "r²SCAN", "program": "our DFT code", "known_error": "On alloys and other crystals with few anions or none in our tests, it missed measured formation enthalpies by 0.05 eV per atom and volumes by 1.5% on average. Its competing phases and elements may have used any of our builds. Put on one zero, their energies agreed within 0.13 meV per atom in nine of ten, but about one magnetic run in fifty ended in another state."}, "notes": ["A learned potential took the relaxation's first steps, and DFT finished it. No distortion of lower symmetry was looked for, except any that an order of spins or orbitals brings, so the crystal may be unstable against one.", "The values with spin–orbit coupling rest on a further run, with no atom moved. All the others leave it out. In our tests on six compounds, our DFT code and VASP differed by 0.01 eV per atom on average in the coupling's effect on the formation energy.", "The hull is built from a list of measured and predicted phases of these elements, in the same method. Most of those were relaxed by a learned potential and then loosely by DFT, which in a few left the potential's cell as it was.", "In our tests the cohesive energies of 22 transition metals missed by 0.4 eV per atom on average, and a compound carries its elements' errors in proportion.", "The states at the Fermi level are averaged over about 0.1 eV.", "A label such as Pt1 counts that element's sites, in the structure's order.", "The formation energy is relative to bcc Ba, hcp Sc (ferromagnetic in r²SCAN, unlike the real metal; the moments lower that metal by about 40 meV per Sc atom) and fcc Pt.", "Our list of phases has no other structure of this formula, so none was compared."], "values": {"formation_energy_eV_per_atom": -0.789, "energy_above_hull_meV_per_atom": 195, "cohesive_energy_eV_per_atom": 5.89, "band_gap_eV": 0.0, "states_at_fermi_level_per_eV_per_atom": 0.79, "unenhanced_sommerfeld_coefficient_mJ_per_K2_per_mol_of_atoms": 1.87, "density_g_per_cm3": 15.01, "volume_Å3_per_atom": 18.29, "magnetic_order": "none", "formation_energy_with_spin_orbit_eV_per_atom": -0.767, "band_gap_with_spin_orbit_eV": 0.0, "states_at_fermi_level_with_spin_orbit_per_eV_per_atom": 0.75, "dimensions_of_bonding": 3, "is_polar": false, "nearest_neighbours_Å": {"Pt–Pt": 2.59, "Sc–Pt": 3.04, "Ba–Pt": 3.12}, "neighbours": {"Ba": "18 Pt (6 at 3.12 and 12 at 3.54 Å) and 2 Sc at 3.74 Å", "Sc": "12 Pt (3 at 3.04, 6 at 3.07 and 3 at 3.18 Å), 3 Sc at 3.34 Å and 1 Ba at 3.74 Å", "Pt1": "6 Pt at 2.59 Å and 6 Sc at 3.18 Å [icosahedron]", "Pt2": "9 Pt (3 at 2.73, 3 at 2.81 and 3 at 3.12 Å) and 3 Ba at 3.12 Å", "Pt3": "7 Pt at 2.59 to 2.81 Å, 3 Sc (1 at 3.04 and 2 at 3.07 Å) and 2 Ba at 3.54 Å [icosahedron]"}, "lowest_mixture_of_other_formulas": [{"formula": "ScPt3", "space_group": "Pm-3m", "share_of_atoms": 0.667, "formation_energy_eV_per_atom": -1.119, "structure_is_from": "the Materials Project"}, {"formula": "BaPt2", "space_group": "Fd-3m", "share_of_atoms": 0.167, "formation_energy_eV_per_atom": -0.863, "structure_is_from": "the Materials Project"}, {"formula": "BaPt5", "space_group": "P6/mmm", "share_of_atoms": 0.167, "formation_energy_eV_per_atom": -0.566, "structure_is_from": "the Materials Project"}], "energy_above_that_mixture_meV_per_atom": 195}, "structure": {"cell": {"a": 5.409, "c": 25.98}, "sites": [["Ba", "3a", 0, 0, 0], ["Sc", "6c", 0, 0, 0.1441], ["Pt", "3b", 0, 0, 0.5], ["Pt", "6c", 0, 0, 0.3323], ["Pt", "18h", 0.1635, 0.8365, 0.2454]], "relaxed_in": "r²SCAN", "before_relaxation": {"source": "a guess, made by putting other elements into a known structure and scaling its cell", "space_group": "R-3m", "cell": {"a": 5.392, "c": 25.866}, "sites": [["Ba", "3a", 0, 0, 0], ["Sc", "6c", 0, 0, 0.1418], ["Pt", "3b", 0, 0, 0.5], ["Pt", "6c", 0, 0, 0.3329], ["Pt", "18h", 0.1648, 0.8352, 0.2474]]}}, "notes_on_the_results": {"notes": ["No lower state came from starting with parallel or opposed spins."]}, "run_times": {"relaxation_and_ground_state": ["The learned potential PET-MAD, first guess at the structure, which DFT may not use (12 atoms): 12 s on 4 vCPUs (AMD EPYC).", "Our DFT code, r²SCAN single point, 17 runs (12 atoms): from 11 s (49 k-points, spin-polarised) to 74 s (196 k-points, spin-polarised, light settings) on 4 vCPUs, summing to 9.5 min.", "Our DFT code, r²SCAN single point, 2 runs (12 atoms, 196 k-points, spin-polarised, light settings): 19 to 29 s each on 16 vCPUs.", "Our DFT code, r²SCAN relaxation, 2 runs (12 atoms): 9 s (196 k-points, 6 steps) and 9 s (500 k-points, 3 steps) on 16 vCPUs (AMD EPYC).", "Our DFT code, r²SCAN single point with band energies (12 atoms, 242 k-points, bands at 98 k-points): 12 s on 16 vCPUs (AMD EPYC).", "Our DFT code, r²SCAN single point with density of states (12 atoms, 108 k-points, 864-point k-mesh for the density of states): 12 s on 16 vCPUs (AMD EPYC).", "Our DFT code, r²SCAN+SOC single point with density of states (12 atoms, 108 k-points, 864-point k-mesh for the density of states): 36 s on 16 vCPUs (AMD EPYC).", "Together these used 72 vCPU-minutes."]}}